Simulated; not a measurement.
{"formula": "Ba2CaPd3O6", "space_group": "Fmmm", "property": "point defect", "of": {"defect": "Pd vacancy", "site": ["Pd", "16n", 0.1584, 0, 0.1516]}, "method": {"name": "HSE06 supercell at one k-point, with the atoms held where r²SCAN left them after a search in PBEsol, and corrected for its size", "program": "VASP 6.6.1, with our DFT code for the band gap and the permittivities, and pydefect 0.10.1 for the correction", "known_error": "This sort of defect wasn't checked systematically, but donors' levels deeper than 0.1 eV were 0.3 eV from measured ones on average, and anion vacancies' 0.5 eV; it binds localised holes less deeply than our study in r²SCAN, by up to 2 eV in the widest gaps."}, "notes": ["At a charge of 0 or above, the vacancy's holes can bond the anions around it in many ways. So further starting structures brought those anions together, or moved one towards the empty site. The most promising new structures, if any, were also relaxed in r²SCAN, and count where it finds them clearly lower. A still lower one isn't ruled out.", "In such a compound of Pd, HSE06's gap may be too wide as well as too narrow, and the levels' depths err with it.", "The remaining notes are on the crystal's structure and ground state.", "In our tests on compounds of Rh, Ir, Pd, Pt or Au with oxygen or a halogen, the gap in r²SCAN was typically 30 to 50% narrower than HSE06's, which may itself be too wide."], "structure": {"cell": {"a": 8.768, "b": 11.472, "c": 15.015}, "sites": [["Ba", "8f", 0.25, 0.25, 0.25], ["Ba", "8h", 0, 0.2319, 0], ["Ca", "8i", 0, 0, 0.3291], ["Pd", "8g", 0.3257, 0, 0], ["Pd", "16n", 0.1584, 0, 0.1516], ["O", "16m", 0, 0.1175, 0.1947], ["O", "32p", 0.1875, 0.1171, 0.3986]], "relaxed_in": "r²SCAN", "starting_structure": "a measured one from the Crystallography Open Database"}, "values": {"host_band_gap_eV": 3.06, "stable_charges": [0, -1, -2], "further_charges_may_be_stable": true, "transition_levels": [{"charges": "0/-1", "above_valence_band_eV": null, "below_conduction_band_eV": null}, {"charges": "-1/-2", "above_valence_band_eV": 0.54, "below_conduction_band_eV": 2.52}]}, "ground_state": {"method": "r²SCAN", "program": "our DFT code", "energy_above_hull_meV_per_atom": 0, "magnetic_order": "none"}, "notes_on_the_results": {"notes": ["Charges from +2 to −2 were calculated, in a supercell of 96 atoms whose images lie 11.5 Å apart. There, at one mean-value k-point, away from Γ, VASP relaxed 28 defect structures with PBEsol, and then, with r²SCAN, the best at each charge that the defect held. A relaxation stops, often at its first step in the second functional, once it is predicted to gain under 4 meV more in the first or 8 meV in the second, and that gain is counted. One that runs out of steps may have up to 50 meV left. The size correction (after Kumagai and Oba) uses a static permittivity of 12 to 67 by axis. Of two sites it is on the one that is lowest at a charge of −2, by 0.36 eV in PBEsol. Its other charges were started only there, and on another site its levels may differ.", "VASP then ran HSE06 on two of the defect's structures and on the perfect cell, with the atoms held. Those are the states that were stable in r²SCAN or might become so, and the hybrid hasn't tested any other charge. The valence-band top is the perfect cell's highest level, moved by r²SCAN's step from its k-point to the true top, and the gap of 3.1 eV is HSE06's by our DFT code.", "As the Fermi level rises through the gap, the defect's charge goes from 0 to −1, then −2. (0/−1) isn't settled: at a charge of 0, a further hole may well be held like the one before it, but this method can't show by how much. (−1/−2) lies 0.54 eV above the valence-band top and 2.52 eV below the conduction-band bottom. It isn't known whether the defect can turn positive.", "Counting from the valence-band top, the study from r²SCAN's energies, in the same gap, has (0/−1) not settled; (−1/−2) at 0.74 eV. That study's energy at a charge of −1 isn't plain r²SCAN's, whose self-interaction tends to spread a carrier. The trapped hole's energy is taken from its orbital, as calculated in the same structure without that carrier.", "At a charge of −2, its 4 nearest O (at first 2.04 Å away) move about 0.2 Å outwards. At a charge of −1, with one unpaired electron and 84% of the atoms' spin on one Pd and two O, its 4 nearest O (at first 2.04 Å away) move about 0.15 Å outwards.", "With self-interaction taken out, the study in r²SCAN traps a hole 0.74 eV from the valence-band top, at a charge of −1. Methods can differ by half an eV or more on such a carrier, even on one structure."]}, "run_times": {"this_property": ["Our DFT code, r²SCAN single point (24 atoms, 32 k-points): 20 s on 4 vCPUs (Intel Xeon).", "Our DFT code, HSE06 single point with band energies (24 atoms, 32 k-points, bands at 5 k-points): 2.7 min on 16 vCPUs (AMD EPYC).", "Our DFT code, r²SCAN single point with band energies (24 atoms, 63 k-points, bands at 4 k-points): 27 s on 4 vCPUs (Intel Xeon).", "Our DFT code, r²SCAN DFPT Γ-point phonons, permittivity and Born charges with their ground state (24 atoms, 45 k-points, further k-points of its own for the field's response): 1.9 min on 16 vCPUs (AMD EPYC).", "Our DFT code, r²SCAN DFPT Γ-point phonons with their ground state (24 atoms, 189 k-points): 3.7 min on 16 vCPUs (AMD EPYC).", "pydefect, finite-size charge corrections, 32 runs: 2 to 9 s each on 4 vCPUs, summing to 1.9 min.", "Its runs, timed or not, include those on the perfect crystal, and the semilocal search for the defect's structures."]}}